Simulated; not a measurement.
{"formula": "Sr3CoRuO6", "space_group": "C2/c", "property": "surface energy and band edges", "of": {"face": "(1 1 0)", "terminations": ["Sr, with O at 0.10 Å beneath it as cut", "O, with Co at 0.18 Å beneath it as cut"]}, "method": {"name": "r²SCAN+U (U = 2.3 eV on Co) on a slab", "program": "dft", "known_error": "Magnets with a gap are untested, and on ten faces of other crystals ionisation energies were on average 0.8 eV too low in r²SCAN and 0.4 eV off in HSE06, and up to 1.7 and 1.1 too low. No slab in those tests had a U."}, "notes": ["The slab was started in the crystal's magnetic order, and no other was tried at the face.", "The band edges are the crystal's own, and leave out the face's states in the gap, which either side may hold.", "The moments are sizes, for each element's outermost atoms, however deep those lie. Each is within a sphere whose radius is about 0.4 of its atom's shortest bond, so a change in that bond at the face changes the value by that alone.", "The cut breaks 22.2 Sr–O (2.46 to 2.76 Å), 4.4 Co–O (2.09 to 2.12 Å) and 2.2 Ru–O (1.95 Å) bonds per nm², for the two new faces together.", "The slab's two sides differ, so its energy and stress are their means, and any pair of numbers is in the order of the terminations.", "The slab is bare and stoichiometric. A learned potential (PET-OMat) chose its cut and starting positions, from which r²SCAN+U relaxed it, with its middle held. A reconstruction may have been missed.", "The remaining notes are on the crystal's structure and ground state.", "r²SCAN+U can choose the wrong magnetic order, or give one to a crystal that really has none.", "With a U, an order of the d orbitals can distort a crystal far more than it really does."], "caution": "Some of these results are doubtful; see the notes after them.", "structure": {"cell": {"a": 9.116, "b": 9.638, "c": 6.794, "beta": 92.68}, "sites": [["Sr", "4e", 0, 0.1148, 0.25], ["Sr", "8f", 0.1832, 0.4323, 0.3897], ["Co", "4e", 0, 0.7637, 0.25], ["Ru", "4c", 0.25, 0.25, 0], ["O", "8f", 0.0695, 0.3484, 0.0544], ["O", "8f", 0.1224, 0.0868, 0.9082], ["O", "8f", 0.2145, 0.3141, 0.7142]], "relaxed_in": "r²SCAN+U (U = 2.3 eV on Co)", "starting_structure": "a calculated one from the Materials Project", "slab": {"atoms": 132, "thickness_A": 19.9, "surface_cell": {"a": 9.34, "b": 9.65, "gamma": 91.4}}}, "values": {"mean_surface_energy_J_per_m2": 1.18, "ionisation_energy_eV": [2.73, 3.18], "electron_affinity_eV": [2.03, 2.49], "filled_surface_states_above_valence_top_eV": 0.17, "mean_tensile_surface_stress_averaged_over_directions_N_per_m": 0.4, "outer_atoms_move_out_from_slab_middle_A": [{"Sr": -0.2}, {"O": -0.12}], "moment_within_spheres_of_topmost_atoms_μB": [{"Ru": 0.94, "Co": 2.58}, {"Ru": 1.08, "Co": 2.47}], "their_moment_within_spheres_in_the_crystal_μB": [{"Ru": 1.1, "Co": 2.6}, {"Ru": 1.1, "Co": 2.6}]}, "ground_state": {"method": "r²SCAN+U", "program": "dft", "energy_above_hull_meV_per_atom": 0, "magnetic_order": "antiferromagnetic"}, "notes_on_the_results": {"notes": ["A calculation of the band edges in HSE06 failed.", "In the slab's middle, the orbitals that have a U started from the crystal's own filling. Near its faces they went on from a thinner slab's, which had started from that too. The free atoms were slightly shaken. Some or all of the outer Co ions ended in another filling than the crystal's. The outer ions' other fillings weren't searched, and one may lie lower.", "Another cut of this face gives 1.19 J/m², as the mean of its two sides.", "The remaining notes are on the crystal's structure and ground state.", "The crystal's relaxation began in space group R-3c with 22 atoms in the primitive cell, and didn't keep that symmetry.", "The crystal has moments on Ru, which has no U, and in our tests on such compounds the gap in r²SCAN+U was typically a third of HSE06's.", "The ground state leaves out spin–orbit coupling, which is strong on Ru, and can change or remove the moments, and with them the order and any gap."]}, "run_times": {"this_property": ["The learned potential PET-OMat, first guess at the structure, which DFT may not use (44 atoms): 10 s on 4 vCPUs (AMD EPYC).", "The learned potential PET-OMat, screening and relaxations of candidate slabs, 4 runs: from 1.7 min (at most 96 atoms, 1 face) to 9.5 min (at most 200 atoms, 9 faces) on 16 vCPUs, summing to 17 min.", "r²SCAN+U single point, 6 runs (spin-polarised, cell with vacuum): from 6.4 min (132 atoms, 15 k-points) to 2.0 h (220 atoms, 9 k-points) on 32 vCPUs (AMD EPYC), summing to 2.8 h.", "r²SCAN+U single point, 17 runs (spin-polarised): from 41 s (44 atoms, 54 k-points) to 39 min (132 atoms, 9 k-points, cell with vacuum) on 16 vCPUs, summing to 1.9 h.", "r²SCAN+U relaxation in a fixed cell, 9 runs (spin-polarised): from 6.0 min (44 atoms, 75 k-points, 6 steps) to 18 min (132 atoms, 8 k-points, cell with vacuum, 6 steps) on 16 vCPUs (AMD EPYC), summing to 98 min.", "r²SCAN+U relaxation in a fixed cell, 4 runs (spin-polarised, cell with vacuum): from 9.1 min (132 atoms, 9 k-points, 6 steps) to 32 min (220 atoms, 4 k-points, 10 steps) on 32 vCPUs (AMD EPYC), summing to 65 min.", "r²SCAN+U single point with band energies, 3 runs (spin-polarised, cell with vacuum): from 11 min (132 atoms, 15 k-points, bands at 17 k-points) to 24 min (220 atoms, 9 k-points, bands at 14 k-points) on 32 vCPUs (AMD EPYC), summing to 46 min.", "r²SCAN+U single point with band energies, 4 runs (spin-polarised): from 27 s (44 atoms, 18 k-points, bands at 1 k-point) to 14 min (132 atoms, 9 k-points, bands at 14 k-points, cell with vacuum) on 16 vCPUs (AMD EPYC), summing to 27 min.", "HSE06 single point with band energies (44 atoms, 18 k-points, bands at 4 k-points, spin-polarised): 2.4 min on 32 vCPUs (AMD EPYC).", "HSE06 single point, with its SCF unconverged, 4 runs (spin-polarised, cell with vacuum): from 26 min (88 atoms, 4 k-points) to 48 min (132 atoms, 4 k-points) on 32 vCPUs (AMD EPYC), summing to 2.5 h.", "HSE06 single point, out of memory (132 atoms, 4 k-points, spin-polarised, cell with vacuum): 96 s on 16 vCPUs (AMD EPYC).", "HSE06 single point, unfinished, 4 runs (88 atoms, spin-polarised, cell with vacuum): from 5.0 h to 6.3 h (both of those: 4 k-points) on 32 vCPUs (AMD EPYC), summing to 24 h.", "Together these used 1056 vCPU-hours.", "These runs were for 5 cuts of its faces together."]}}